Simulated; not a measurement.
{"formula": "Ta4Rh5Ir4", "space_group": "I4/m", "property": "Bader charges", "method": {"name": "r²SCAN, with Bader's analysis of the density", "program": "our DFT code", "known_error": "In our tests on over 100 crystals, our DFT code's and VASP's mean charges of an element differed by 0.01 e in the median, and by about 0.3 e at most, in perchlorates, where our DFT code's match a calculation with all the electrons."}, "notes": ["Sites are numbered by element in the order of the structure's list, and are given only where an element's atoms differ by 0.05 e or more.", "A Bader charge is not an oxidation state: in a salt it's usually smaller, and in an alloy it also counts how the atoms share the space.", "Our own script averages the atoms' charges, and gives any maximum of the density on a bond between two like atoms of a non-metal or metalloid to those atoms.", "Electrons between the atoms, as in an electride, count as an atom's unless the density has a maximum there.", "The values leave out spin–orbit coupling."], "structure": {"cell": {"a": 9.973, "c": 3.932}, "sites": [["Ta", "8h", 0.1348, 0.2295, 0], ["Rh", "2a", 0, 0, 0], ["Rh", "8h", 0.3101, 0.4555, 0], ["Ir", "8h", 0.0898, 0.6181, 0]], "relaxed_in": "r²SCAN", "starting_structure": "a calculated one from the Alexandria database"}, "values": {"mean_charges_e": {"Ta": 1.59, "Rh": -0.59, "Ir": -0.85}, "charges_of_unlike_sites_e": {"Rh1": -0.65, "Rh2": -0.57}, "mean_basin_volumes_Å3": {"Ta": 12.1, "Rh": 15.3, "Ir": 17.7}}, "ground_state": {"method": "r²SCAN", "program": "our DFT code", "energy_above_hull_meV_per_atom": 93, "magnetic_order": "none"}, "run_times": {"this_property": ["Our DFT code, r²SCAN single point with Bader charges (13 atoms, 648 k-points): 40 s on 16 vCPUs (Intel Xeon)."]}}